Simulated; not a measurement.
{"formula": "CaLaAsTe", "space_group": "R3m", "property": "phonon spectrum", "method": {"name": "harmonic phonons by finite displacements in r²SCAN+rVV10", "program": "The DFT code for the forces and phonopy 4.13 for the interpolation, with our own scripts for the force constants and sums", "known_error": "In our tests of r²SCAN on insulators without moments, the highest optical frequency at Γ, without any longitudinal shift, was typically 1.3% from the measured one (91 crystals) and the entropy at 298 K 1.2% (62), with nine in ten within about 6 and 4%, but one soft polar mode was 30% too low."}, "notes": ["The force constants are from frozen waves at 8 distinct wavevectors, on a superlattice that is at least 17 Å across.", "The LO–TO splitting is from Born charges and ε∞ found by perturbation theory with r²SCAN.", "The optical frequencies at Γ are without the shift of the longitudinal modes.", "The sums over the modes are given whether or not the crystal survives to each temperature, and leave out anharmonicity and thermal expansion.", "An instability between the calculated wavevectors could be missed, as could a weak one to a uniform strain.", "The Debye temperature is that of a Debye spectrum with the same mean frequency, and can lie far from the usual one, which rests on the sound waves.", "The dispersion's lines are in the reciprocal axes of the conventional cell, and run from Γ up to the wave that doubles the primitive cell. A point with * is interpolated, which is least sure for the lowest branches, and can make a real mode imaginary. At ζ = 0 the longitudinal modes have their shift for that direction.", "Wavevectors q are in the reciprocal axes of the conventional cell.", "The values leave out spin–orbit coupling.", "The remaining notes are on the crystal's structure and ground state.", "Without spin–orbit coupling, a narrow gap in r²SCAN+rVV10 of a compound of Sb, Te, Hg or Tl can be too wide as well as too narrow.", "With spin–orbit coupling a gap in r²SCAN+rVV10 is usually too narrow, so it needn't be nearer the real one than the gap without."], "structure": {"cell": {"a": 4.428, "c": 21.755}, "sites": [["Ca", "3a", 0, 0, 0], ["La", "3a", 0, 0, 0.4823], ["As", "3a", 0, 0, 0.7434], ["Te", "3a", 0, 0, 0.2449]], "relaxed_in": "r²SCAN+rVV10", "starting_structure": "a calculated one from the Alexandria database"}, "values": {"has_imaginary_modes": false, "highest_frequency_cm-1": 235, "optical_frequencies_at_gamma_cm-1": [94, 94, 128, 128, 129, 162, 166, 166, 207], "highest_longitudinal_frequency_at_gamma_cm-1": 234, "frequencies_at_zone_boundary_cm-1": {"q = (0, 0, 3/2)": [50, 50, 73, 73, 75, 105, 131, 131, 168, 168, 188, 235], "q = (0, 1/2, 1)": [65, 68, 91, 98, 109, 116, 131, 155, 160, 164, 177, 199], "q = (1/2, 0, 1/2)": [72, 79, 94, 94, 112, 121, 133, 153, 162, 164, 175, 191]}, "dispersion_cm-1": {"(ζ, 0, 0)": {"ζ = 0": [0, 0, 0, 94, 100, 128, 129, 130, 162, 166, 207, 221], "ζ = 3/8*": [68, 75, 90, 92, 107, 117, 133, 151, 160, 165, 177, 202], "ζ = 3/4": [47, 50, 73, 95, 108, 122, 131, 155, 161, 166, 185, 193], "ζ = 9/8*": [42, 52, 68, 77, 90, 115, 131, 137, 165, 166, 189, 223], "ζ = 3/2": [65, 68, 91, 98, 109, 116, 131, 155, 160, 164, 177, 199]}, "(ζ, ζ, 0)": {"ζ = 0": [0, 0, 0, 94, 100, 128, 129, 130, 162, 166, 207, 221], "ζ = 1/6*": [52, 69, 84, 95, 101, 116, 138, 144, 158, 168, 184, 206], "ζ = 1/4": [68, 81, 85, 105, 111, 117, 147, 150, 156, 172, 176, 186], "ζ = 1/3*": [76, 87, 88, 105, 112, 121, 148, 152, 156, 173, 175, 180], "ζ = 1/2": [65, 68, 91, 98, 109, 116, 131, 155, 160, 164, 177, 199]}, "(0, 0, ζ)": {"ζ = 0": [0, 0, 0, 94, 94, 128, 128, 137, 166, 166, 183, 234], "ζ = 3/8*": [16, 16, 24, 92, 92, 129, 129, 133, 166, 166, 184, 234], "ζ = 3/4*": [31, 31, 46, 86, 86, 124, 130, 130, 167, 167, 186, 235], "ζ = 9/8*": [44, 44, 65, 78, 78, 112, 131, 131, 167, 167, 187, 235], "ζ = 3/2": [50, 50, 73, 73, 75, 105, 131, 131, 168, 168, 188, 235]}}, "density_of_states": {"bin_width_cm-1": 20, "percent_of_modes": [0, 1, 5, 13, 15, 15, 9, 16, 16, 8, 3, 0]}, "mean_frequency_cm-1": 127, "mean_frequency_by_element_cm-1": {"Ca": 162, "La": 108, "As": 141, "Te": 96}, "debye_temperature_of_the_mean_frequency_K": 243, "widest_gap_cm-1": 0, "zero_point_energy_meV_per_atom": 23.6, "vibrational_free_energy_meV_per_atom": {"50 K": 23, "100 K": 17, "200 K": -7, "298 K": -42, "600 K": -195, "1000 K": -459}, "vibrational_entropy_J_per_K_mol_atoms": {"50 K": 5.0, "100 K": 15.2, "200 K": 30.0, "298 K": 39.5, "600 K": 56.6, "1000 K": 69.3}, "isochoric_heat_capacity_J_per_K_mol_atoms": {"50 K": 10.1, "100 K": 18.8, "200 K": 23.1, "298 K": 24.1, "600 K": 24.7, "1000 K": 24.9}, "isochoric_specific_heat_at_298_K_J_per_g_K": 0.253, "mean_on_site_force_constant_N_per_m": {"Ca": 65, "La": 109, "As": 94, "Te": 75}, "rms_displacement_along_one_axis_at_298_K_Å": {"Ca": 0.101, "La": 0.087, "As": 0.089, "Te": 0.094}, "rms_displacement_along_one_axis_at_0_K_Å": {"Ca": 0.053, "La": 0.036, "As": 0.043, "Te": 0.039}, "rms_displacement_by_axis_at_298_K_Å": {"Ca": {"c": 0.096, "perpendicular to c": 0.103}, "La": {"c": 0.092, "perpendicular to c": 0.085}, "As": {"c": 0.094, "perpendicular to c": 0.087}, "Te": {"c": 0.091, "perpendicular to c": 0.095}}}, "ground_state": {"method": "r²SCAN+rVV10", "program": "dft", "energy_above_hull_meV_per_atom": 53, "magnetic_order": "none"}, "notes_on_the_results": {"notes": ["The zone's boundary is listed only where a wave doubles the cell. The softest mode there has 60% of its kinetic energy on La, 20% on Te and 19% on As, and moves the atoms mostly perpendicular to c. La moves furthest.", "The spectrum has no gap wider than 6 cm⁻¹."]}, "run_times": {"this_property": ["r²SCAN+rVV10 single point, 9 runs (4 atoms, 256 k-points): 12 to 28 s each on 4 vCPUs (AMD EPYC), summing to 3.7 min.", "r²SCAN+rVV10 single point, 48 runs: from 8 s (8 atoms, 128 k-points) to 29 s (16 atoms, 64 k-points) on 16 vCPUs (AMD EPYC), summing to 16 min.", "r²SCAN DFPT permittivity and Born charges with their ground state (4 atoms, 108 k-points, 256-point k-mesh for the density and further k-points of its own for the field's response): 84 s on 4 vCPUs (AMD EPYC).", "phonopy, phonon spectrum and thermal properties from given force constants (4 atoms): 2 s on 4 vCPUs (AMD EPYC).", "phonopy, phonon density of states from given force constants (4 atoms): 2 s on 4 vCPUs (AMD EPYC).", "phonopy, phonon dispersion from given force constants (4 atoms): 2 s on 4 vCPUs (AMD EPYC).", "Together these used 4.5 vCPU-hours."]}}